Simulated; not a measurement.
{"formula": "MnRhSi", "space_group": "Pnma", "property": "surface energy and work function", "of": {"face": "(0 0 1)", "termination": "Mn, with Si at 0.41 Å beneath it as cut"}, "method": {"name": "r²SCAN on a slab", "program": "dft", "known_error": "In our r²SCAN tests on four faces of Fe and Ni, work functions were 0.25 to 1.0 eV too low, and Fe's mean surface energy matched measurement; other magnets' are untested."}, "notes": ["The slab was started in the crystal's magnetic order, and no other was tried at the face.", "The surface stress is rough: in our test on one face of a metal, it went from 0.8 to 1.9 N/m with the mesh and the thickness.", "The moments are sizes, for each element's outermost atoms, however deep those lie. Each is within a sphere whose radius is about 0.4 of its atom's shortest bond, so a change in that bond at the face changes the value by that alone.", "The cut breaks 25.8 Mn–Rh (2.87 to 2.88 Å), 17.2 Mn–Si (2.66 Å), 8.6 Mn–Mn (3.20 Å) and 8.6 Rh–Si (2.35 Å) bonds per nm², for the two new faces together.", "The slab is bare and stoichiometric. A learned potential (PET-OMat) chose its cut and starting positions, from which r²SCAN relaxed it. A reconstruction may have been missed, and no other thickness was tried.", "The remaining notes are on the crystal's structure and ground state.", "r²SCAN can give a metal moments that are too large, or that the real one lacks, and can choose the wrong order.", "r²SCAN's large moments on Mn made several metals' volumes over 5% too large in our tests."], "structure": {"cell": {"a": 6.094, "b": 3.817, "c": 7.176}, "sites": [["Mn", "4c", 0.027, 0.25, 0.1808], ["Rh", "4c", 0.1611, 0.25, 0.5639], ["Si", "4c", 0.2736, 0.25, 0.8771]], "relaxed_in": "r²SCAN", "starting_structure": "a calculated one from the Materials Project", "slab": {"atoms": 24, "thickness_A": 14.4, "surface_cell": {"a": 3.82, "b": 6.09, "gamma": 90.0}}}, "values": {"surface_energy_J_per_m2": 1.93, "work_function_eV": 4.06, "tensile_surface_stress_averaged_over_directions_N_per_m": 0.3, "outer_atoms_move_out_from_slab_middle_A": {"Mn": -0.17}, "moment_within_spheres_of_topmost_atoms_μB": {"Mn": 4.03}, "their_moment_within_spheres_in_the_crystal_μB": {"Mn": 3.76}}, "ground_state": {"method": "r²SCAN", "program": "dft", "energy_above_hull_meV_per_atom": 0, "magnetic_order": "ferromagnetic"}, "run_times": {"this_property": ["The learned potential PET-OMat, first guess at the structure, which DFT may not use (12 atoms): 8 s on 4 vCPUs (AMD EPYC).", "The learned potential PET-OMat, screening and relaxations of candidate slabs, 3 runs (at most 96 atoms): from 36 s (1 face) to 2.5 min (13 faces) on 16 vCPUs, summing to 3.9 min.", "r²SCAN relaxation in a fixed cell, 3 runs (spin-polarised, cell with vacuum, 5 steps): from 77 s (24 atoms, 60 k-points) to 2.6 min (36 atoms, 40 k-points) on 16 vCPUs (Intel Xeon), summing to 5.4 min.", "r²SCAN single point, 6 runs (spin-polarised): from 35 s (12 atoms, 1,350 k-points) to 2.9 min (36 atoms, 90 k-points, cell with vacuum) on 16 vCPUs (Intel Xeon), summing to 7.8 min.", "Together these used 4.5 vCPU-hours.", "These runs were for 3 cuts of its faces together."]}}